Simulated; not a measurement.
{"formula": "CaAu", "space_group": "Cmcm", "property": "orbital make-up of the electronic states", "method": {"name": "r²SCAN, with Löwdin's projections of the states", "program": "our DFT code", "known_error": "In our tests on 61 crystals, our DFT code and VASP agreed within 0.05 eV on a centre and 1 point on a share nine times in ten, but another choice of orbitals often changes a share by 10 to 60% of itself, and typically moves a centre by 0.1 eV, or by 0.3 for an early metal's d and 0.7 for a metal's p."}, "notes": ["Our DFT code projects the states on free atoms' orbitals, made orthogonal by Löwdin's method, and our own script averages over energy, so counts and shares are approximate.", "A shell's centre is the mean energy of the middle 80% of its filled states, over all its element's atoms, and its marks are the means around their 10% and 90% points. Its count includes its share of the bonds, so a formally empty shell has one too.", "Energies are from the Fermi level, and states are counted down to −12 eV. A shell may have gaps between its marks, so its centre is a mean and needn't be a level. Weight in a distant band can pull a mark far out, and the centre too.", "Densities of states are of both spins, and are converged to about 5%, except beside narrow peaks and in dips. Those at the Fermi level are averaged over about 0.1 eV, so beside a steep edge they take in its tail.", "The empty d shell of Ca is projected on for the shares, and not for the counts.", "The d shell of Ca is wide enough to take in part of the neighbours' states, so its weight at the Fermi level can be too high.", "These states are calculated without spin–orbit coupling, which would split Au 5d."], "caution": "Some of these results are doubtful; see the notes after them.", "structure": {"cell": {"a": 3.99, "b": 11.037, "c": 4.58}, "sites": [["Ca", "4c", 0, 0.14, 0.25], ["Au", "4c", 0, 0.4197, 0.25]], "relaxed_in": "r²SCAN", "starting_structure": "a calculated one from the Materials Project"}, "values": {"filled_shells": {"Au 5d": {"electrons_per_atom": 9.8, "centre_eV": -4.82, "lower_mark_eV": -5.7, "upper_mark_eV": -3.9}}, "states_at_the_fermi_level_per_eV_per_atom": 0.63, "mean_states_per_eV_per_atom_in_ranges_from_the_fermi_level": {"−1.5 to 0 eV": 0.31, "−0.3 to 0 eV": 0.49, "0 to 0.3 eV": 0.57, "0 to 1.5 eV": 0.68}, "shares_at_the_fermi_level_percent": {"Ca 3d": 44, "Au 5d": 4, "the rest": 52}, "states_at_the_fermi_level_per_eV_per_atom_of_its_element": {"Ca 3d": 0.55, "Au 5d": 0.046}}, "ground_state": {"method": "r²SCAN", "program": "our DFT code", "energy_above_hull_meV_per_atom": 0, "magnetic_order": "none"}, "notes_on_the_results": {"notes": ["Within 1.5 eV of the Fermi level the density of states, per eV and atom and averaged over about 0.1 eV, is highest (1.06) at +0.75 eV. It stays above half of that from +0.48 to +1.48 eV. Within 1.5 eV of the Fermi level it is lowest (0.11) at the lower end of that range.", "The rest of the states lies in shells that aren't named, such as most elements' outer s, or in no orbital, as between the atoms. At the Fermi level it is so large that the named shells are a poor description. Most metals' empty p shells aren't projected on, so their neighbours' counts and shares take in part of that weight."]}, "run_times": {"this_property": ["Our DFT code, r²SCAN single point with density of states, 2 runs (4 atoms, 800 k-points, 4,536-point k-mesh for the density of states): 13 to 23 s each on 16 vCPUs (AMD EPYC).", "Of these, the runs added for the analysis of the shells used 6.1 vCPU-minutes.", "Of these, the runs added for the analysis of the Fermi level used 3.5 vCPU-minutes."]}}